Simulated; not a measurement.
{"formula": "RhIr3", "space_group": "Cmmm", "property": "orbital make-up of the electronic states", "method": {"name": "r²SCAN, with Löwdin's projections of the states", "program": "our DFT code", "known_error": "In our tests on 61 crystals, our DFT code and VASP agreed within 0.05 eV on a centre and 1 point on a share nine times in ten, but another choice of orbitals often changes a share by 10 to 60% of itself, and typically moves a centre by 0.1 eV, or by 0.3 for an early metal's d and 0.7 for a metal's p."}, "notes": ["Our DFT code projects the states on free atoms' orbitals, made orthogonal by Löwdin's method, and our own script averages over energy, so counts and shares are approximate.", "A shell's centre is the mean energy of the middle 80% of its filled states, over all its element's atoms, and its marks are the means around their 10% and 90% points. Its count includes its share of the bonds, so a formally empty shell has one too.", "Energies are from the Fermi level, and states are counted down to −12 eV. A shell may have gaps between its marks, so its centre is a mean and needn't be a level. Weight in a distant band can pull a mark far out, and the centre too.", "Densities of states are of both spins, and are converged to about 5%, except beside narrow peaks and in dips. Those at the Fermi level are averaged over about 0.1 eV, so beside a steep edge they take in its tail.", "The rest of the states lies in shells that aren't named, such as most elements' outer s, or in no orbital, as between the atoms. Most metals' empty p shells aren't projected on, so their neighbours' counts and shares take in part of that weight.", "These states are calculated without spin–orbit coupling, which would split Ir 5d."], "structure": {"cell": {"a": 5.417, "b": 7.669, "c": 2.71}, "sites": [["Rh", "2a", 0, 0, 0], ["Ir", "2b", 0.5, 0, 0], ["Ir", "4f", 0.25, 0.25, 0.5]], "relaxed_in": "r²SCAN", "starting_structure": "a calculated one from the Alexandria database"}, "values": {"filled_shells": {"Rh 4d": {"electrons_per_atom": 8.1, "centre_eV": -3.45, "lower_mark_eV": -6.4, "upper_mark_eV": -0.9}, "Ir 5d": {"electrons_per_atom": 7.8, "centre_eV": -3.88, "lower_mark_eV": -6.8, "upper_mark_eV": -0.9}}, "states_at_the_fermi_level_per_eV_per_atom": 0.96, "mean_states_per_eV_per_atom_in_ranges_from_the_fermi_level": {"−1.5 to 0 eV": 0.96, "−0.3 to 0 eV": 0.93, "0 to 0.3 eV": 1.07, "0 to 1.5 eV": 1.07}, "shares_at_the_fermi_level_percent": {"Ir 5d": 70, "Rh 4d": 26, "the rest": 4}, "states_at_the_fermi_level_per_eV_per_atom_of_its_element": {"Rh 4d": 1.0, "Ir 5d": 0.89}}, "ground_state": {"method": "r²SCAN", "program": "our DFT code", "energy_above_hull_meV_per_atom": 5, "magnetic_order": "none"}, "notes_on_the_results": {"notes": ["Within 1.5 eV of the Fermi level the density of states, per eV and atom and averaged over about 0.1 eV, is highest (1.47) at +0.70 eV. Within 1.5 eV of the Fermi level it is lowest (0.34) at the upper end of that range."]}, "run_times": {"this_property": ["Our DFT code, r²SCAN single point with density of states (4 atoms, 832 k-points, 5,400-point k-mesh for the density of states): 50 s on 4 vCPUs (Intel Xeon)."]}}